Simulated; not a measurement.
{"formula": "MoS2", "space_group": "P6_3/mmc", "property": "refractive index and optical absorption", "method": {"name": "r²SCAN+rVV10 by independent particles, moved to HSE06's gap, without excitons, local fields, phonons or spin–orbit coupling", "program": "dft", "known_error": "In our tests on 54 crystals with direct gaps over 1.2 eV, it missed the refractive index measured below the gap by 3% on average, while Abbe numbers were about a quarter too high, and absorption near the edge was often only half the measured."}, "notes": ["Local fields would lower the index and the absorption most for light polarised perpendicular to its layers. In our tests on four layered semiconductors, that index less the one within the layers was 0.2 to 0.6 too high, so a large birefringence may be half the real one, and a small one many times too small or of the wrong sign.", "The onsets share the error of HSE06's gap. In our tests on 150 semiconductors to which it gave 1 to 4 eV, HSE06 missed the measured gap by 0.3 eV on average, and was up to about 1 eV too narrow in ionic ones."], "caution": "Some of these results are doubtful; see the notes after them.", "structure": {"cell": {"a": 3.173, "c": 12.435}, "sites": [["Mo", "2c", "1/3", "2/3", 0.25], ["S", "4f", "1/3", "2/3", 0.6249]], "relaxed_in": "r²SCAN+rVV10", "starting_structure": "a measured one from the Crystallography Open Database"}, "values": {"refractive_index_at_long_wavelengths": 3.46, "electronic_permittivity": 12.0, "refractive_index_at_589_nm": 4.45, "refractive_index_at_589_nm_by_polarisation": {"across c": 4.98, "along c": 3.13}, "birefringence_at_long_wavelengths": 0.795, "birefringence_at_589_nm": 1.852, "abbe_number": null, "onset_of_direct_absorption_at_1_per_μm_eV": 2.08, "onset_above_band_gap_eV": 0.61, "onset_of_direct_absorption_at_10_per_μm_eV": 2.2, "direct_absorption_at_589_nm_per_μm": 3.0, "efficiency_of_an_ideal_solar_cell_0.5_μm_thick_by_direct_absorption_percent": 13.5}, "measured": ["The measured electronic permittivity is 6.2, along c, by polarised infrared reflectance, on a single crystal (quoted by Xu et al., arXiv:0904.3322, 2009).", "The measured electronic permittivity is 15.2, in the basal plane, by polarised infrared reflectance, on a single crystal (quoted by Xu et al., arXiv:0904.3322, 2009).", "The measured refractive index is about 4.07, for light of 1,550 nm polarised in the basal plane, by spectroscopic ellipsometry, on exfoliated multilayer flakes (Munkhbat et al., ACS Photonics, 2022).", "The measured birefringence is about 1.34, negative, for light of 1,550 nm, by spectroscopic ellipsometry, on exfoliated multilayer flakes (Munkhbat et al., ACS Photonics, 2022).", "An index that is measured with visible or near-infrared light lies above its long-wavelength limit, and the more so the nearer the light is to the gap.", "Measured: electronic permittivity 6.2 (single crystal, along c, oscillator fit to polarized infrared reflectance).", "Measured: electronic permittivity 6.25 (2H, single crystal, along c, 298 K, infrared reflectance).", "Measured: electronic permittivity 15.2 (2H, in the basal plane, 298 K, Lorentz oscillator reflectance fit).", "Measured: refractive index 4.7 (hexagonal, at 589 nm, single value for anisotropic crystal).", "Measured: refractive index 4.336 (molybdenite, in the basal plane).", "Measured: refractive index 4.7 (molybdenite, at 589.3 nm).", "Measured: refractive index 4.336 (2H, at 852 nm, in the basal plane).", "Measured: size of the birefringence 1.34 (layered, uniaxial, at 1550 nm, optically negative, spectroscopic ellipsometry).", "Measured: size of the birefringence 2.3 (single crystal)."], "ground_state": {"method": "r²SCAN+rVV10", "program": "dft", "energy_above_hull_meV_per_atom": 0, "magnetic_order": "none"}, "notes_on_the_results": {"notes": ["Every transition is moved up by 0.34 eV, which makes the least direct gap 2.08 eV, as in HSE06. The band gap in HSE06 is 1.47 eV, and without phonons nothing is absorbed between the two.", "The transition across r²SCAN+rVV10's least direct gap, at K, is allowed: its Kane energy 2|p|²/m is 2.8 eV, as a mean over polarisations (4.1 across c and 0.00 along c). That is summed over the 2 transitions within about 0.03 eV of the lowest. Another strong transition lies only 0.14 eV higher, and isn't counted.", "Some polarisation reaches 1 per μm at 2.08 eV, and at 2.85 eV all of them do, a spread of 0.76 eV. By axis, it is first reached at 2.08 eV across c and 2.85 eV along c.", "Up to 9 eV, the mean ε₂, smoothed, has peaks of 20 at 3.4 eV and 14 at 6.2 eV.", "Light of 589 nm lies above the direct gap, so the index there is the real part of a complex one, which we haven't tested and which can change fast with the wavelength. The mean index rises by 0.3601 from 656 to 486 nm, for an Abbe number of 9.6, which doesn't count, since the crystal absorbs at or near those wavelengths.", "Sunlight (AM1.5G) offers 29.9 mA/cm² above the band gap of 1.47 eV, of which a film 500 nm thick on a mirror, with no reflection at its front, absorbs 12.7. With only the radiative loss of a perfect absorber with that gap, a film's efficiency would be 13.5%. That counts only direct absorption. With so indirect a gap a real film also absorbs with a phonon's help, as silicon does, and could be far more efficient.", "The remaining notes are on the crystal's structure and ground state.", "At its size, the gap in r²SCAN+rVV10 is typically 20 to 40% too narrow, by our tests, and can be under half the real one."]}, "run_times": {"this_property": ["HSE06 single point with band energies (6 atoms, 243 k-points, bands at 2 k-points): 18 s on 16 vCPUs (Intel Xeon).", "r²SCAN+rVV10 single point with independent-particle optics, 2 runs (6 atoms, 243 k-points): 11 s (1 k-point for the optics, 20 empty bands) and 2.1 min (33 empty bands) on 4 vCPUs (Intel Xeon).", "Together these used 14 vCPU-minutes."]}}